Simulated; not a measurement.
{"formula": "CuHg2AlTe4", "space_group": "Pmn2_1", "property": "lattice thermal conductivity", "of": {"temperature_K": 300}, "method": {"name": "the phonons' Boltzmann equation with three-phonon, four-phonon and isotope scattering, and wave-like tunnelling between branches, on forces from r²SCAN+rVV10", "program": "The DFT code, phono3py 4.13 and FourPhonon 1.3, with our own scripts for the force constants", "known_error": "In our test of r²SCAN near 300 K on 7 crystals with such strongly damped phonons, it was typically a factor of 1.4 from the measured value, and mostly too low."}, "notes": ["The crystal is taken as perfectly ordered, and any mixing of its elements on one kind of site, as in a solid solution, would usually lower the conductivity, and greatly if their masses differ widely.", "The conductivity is a mean over directions, for the perfect lattice as it is at 0 K, whether or not that survives to this temperature.", "The force constants were fitted to the forces in 86 randomly displaced supercells, with Born charges found by perturbation theory with r²SCAN.", "The strongest bonds set the cubic forces' share, which says little of a loosely held atom.", "The carriers' medians are weighted by the heat that each mode carries, and that of the free path needn't be the product of the other two. These medians follow whichever modes still carry the heat, so more scattering can raise them.", "Branches are counted from the lowest at each wavevector.", "The phonons' mesh has 441 wavevectors, and a listed mode's share of the heat is that of all its equivalent wavevectors together. The modes nearest Γ also stand for the longer waves that the mesh misses, so their shares, and those of the lowest frequencies, depend on the mesh. The four-phonon rates are sampled at random, so the lifetime and share of a mode that is scattered mostly that way can be far off.", "Tunnelling between branches is in the conductivity, and is left out of the shares of the heat and of the medians.", "An element's sites are numbered in the order in which the structure lists them.", "Wavevectors q are in the reciprocal axes of the conventional cell.", "The values leave out spin–orbit coupling.", "The remaining notes are on the crystal's structure and ground state.", "The ground state's two gaps alone don't show whether spin–orbit coupling has inverted the bands.", "r²SCAN+rVV10 puts Cu's and Ag's filled d levels too high, so such a compound's gap is typically 0.6 to 1.1 eV too narrow, and can close.", "With spin–orbit coupling a gap in r²SCAN+rVV10 is usually too narrow, unless the bands are inverted, so it needn't be nearer the real one than the gap without."], "caution": "Some of these results are doubtful; see the notes after them.", "values": {"conductivity_W_per_m_K": 1.1, "conductivity_by_axis_W_per_m_K": {"a": 1.4, "b": 0.81, "c": 1.0}, "isotopically_pure_conductivity_W_per_m_K": 1.1, "conductivity_in_100_nm_grains_W_per_m_K": 0.67, "conductivity_by_axis_within_one_100_nm_grain_W_per_m_K": {"a": 0.93, "b": 0.49, "c": 0.58}, "frequency_below_which_heat_is_carried_in_100_nm_grains_cm-1": {"50%": 30, "90%": 82}, "percent_of_heat_by_the_lowest_three_branches_in_100_nm_grains": 37, "lattice_thermal_diffusivity_mm2_per_s": 0.81, "isochoric_heat_capacity_MJ_per_m3_K": 1.3, "heat_carriers": {"median_free_path_nm": 53, "median_speed_km_per_s": 1.4, "median_lifetime_ps": 29, "percent_of_heat_capacity_that_carries_half_the_heat": 0.36}, "frequency_below_which_heat_is_carried_cm-1": {"50%": 20, "90%": 72}, "percent_of_heat_by_frequency_cm-1": {"0 to 10": 21, "10 to 20": 29, "20 to 30": 18, "30 to 40": 5, "40 to 50": 7, "50 to 60": 5, "60 to 70": 4, "70 to 80": 4, "80 to 90": 3, "over 90": 4}, "percent_of_heat_by_branch": {"1": 25, "2": 24, "3": 6, "4": 9, "5": 2, "6": 2, "7 to 48": 31}, "modes_that_carry_the_most_heat": [{"branch": 2, "at": "q = (0, 0, 1/9)", "equivalent_wavevectors": 2, "frequency_cm-1": 7, "speed_km_per_s": 1.4, "lifetime_ps": 430, "percent_of_heat": 5.3}, {"branch": 4, "at": "q = (0, 1/7, 0)", "equivalent_wavevectors": 2, "frequency_cm-1": 20, "speed_km_per_s": 3.1, "lifetime_ps": 60, "percent_of_heat": 4.9}, {"branch": 1, "at": "q = (1/7, 0, 0)", "equivalent_wavevectors": 2, "frequency_cm-1": 8, "speed_km_per_s": 1.5, "lifetime_ps": 290, "percent_of_heat": 4.3}, {"branch": 2, "at": "q = (1/7, 0, 0)", "equivalent_wavevectors": 2, "frequency_cm-1": 8, "speed_km_per_s": 1.6, "lifetime_ps": 220, "percent_of_heat": 3.8}, {"branch": 1, "at": "q = (1/7, 0, 1/9)", "equivalent_wavevectors": 4, "frequency_cm-1": 11, "speed_km_per_s": 1.5, "lifetime_ps": 130, "percent_of_heat": 3.5}, {"branch": 1, "at": "q = (0, 0, 1/9)", "equivalent_wavevectors": 2, "frequency_cm-1": 7, "speed_km_per_s": 1.3, "lifetime_ps": 290, "percent_of_heat": 3.3}, {"branch": 3, "at": "q = (1/7, 0, 0)", "equivalent_wavevectors": 2, "frequency_cm-1": 17, "speed_km_per_s": 2.7, "lifetime_ps": 51, "percent_of_heat": 2.7}, {"branch": 2, "at": "q = (0, 1/7, 1/9)", "equivalent_wavevectors": 4, "frequency_cm-1": 14, "speed_km_per_s": 1.7, "lifetime_ps": 69, "percent_of_heat": 2.7}], "heat_capacity_weighted_anharmonic_linewidth_percent_of_frequency": 4.1, "cubic_forces_at_classical_thermal_displacements_percent_of_harmonic": 24, "four_phonon_percent_of_heat_carrying_phonons_scattering": 27, "tunnelling_percent_of_conductivity": 8}, "structure": {"cell": {"a": 8.758, "b": 7.67, "c": 7.291}, "sites": [["Cu", "2a", 0, 0.1577, 0], ["Hg", "4b", 0.2475, 0.3282, 0.4918], ["Al", "2a", 0, 0.8324, 0.4999], ["Te", "2a", 0, 0.1446, 0.6475], ["Te", "2a", 0, 0.8524, 0.1398], ["Te", "4b", 0.244, 0.3191, 0.1053]], "relaxed_in": "r²SCAN+rVV10", "starting_structure": "a calculated one from the Alexandria database"}, "ground_state": {"method": "r²SCAN+rVV10", "program": "dft", "energy_above_hull_meV_per_atom": 7, "magnetic_order": "none"}, "notes_on_the_results": {"notes": ["The conductivity would be 42% higher without four-phonon scattering, and unchanged in the relaxation-time approximation.", "Our own correction for the longest sound waves, which phono3py's mesh samples poorly, gives 17% of the conductivity.", "The grains' walls are taken to scatter every phonon. The conductivity in grains includes 0.08 W/(m K) of tunnelling, which was calculated again with the walls' scattering added to the modes' widths. The values by axis within one grain include tunnelling.", "Tunnelling isn't calculated again for the mean values without four-phonon scattering and with one isotope of each element, but is held at 0.08 W/(m K).", "By the fitted force constants, the lowest optical mode at Γ is 19 cm⁻¹, moving the atoms mostly along a, with 74% of its kinetic energy on Hg and 26% on Te (14% on Te2 and 13% on Te1); and the lowest mode of the waves that double the cell, at q = (0, 1/2, 0), is 19 cm⁻¹, moving the atoms mostly along a, with 59% of its kinetic energy on Hg and 37% on Te (13% on Te1 and 12% on Te3). Under 40 cm⁻¹ the fit can be off by tens of cm⁻¹, and can hide a weak instability. A mode can be low because its atoms are heavy, so these shares needn't show which atom is held most loosely.", "At 300 K its phonons are strongly damped. Heat then also shifts their frequencies, which is left out, and can change the value by a third or more.", "A separate calculation of its harmonic spectrum, by frozen waves, found no imaginary mode at its own wavevectors."]}, "run_times": {"this_property": ["Drawing of randomly displaced supercells: 1 s on 4 vCPUs (Intel Xeon).", "r²SCAN+rVV10 single point, 43 runs: from 11 s (48 atoms, 6 k-points) to 66 s (80 atoms, 9 k-points) on 16 vCPUs, summing to 18 min.", "r²SCAN+rVV10 single point, 25 runs: from 33 s (48 atoms, 6 k-points) to 3.5 min (80 atoms, 4 k-points) on 4 vCPUs, summing to 31 min.", "r²SCAN+rVV10 single point, 22 runs: from 3 s (80 atoms, 4 k-points) to 4 s (80 atoms, 6 k-points) on one H100 GPU, summing to 77 s.", "r²SCAN DFPT permittivity and Born charges with their ground state (16 atoms, 96 k-points, further k-points of its own for the field's response): 2.9 min on 16 vCPUs (AMD EPYC).", "phono3py and FourPhonon, phonon Boltzmann transport with three-phonon scattering and randomly sampled four-phonon processes, after a fit of force constants to given forces (16 atoms, 441 three-phonon q-points): 3.3 min on 16 vCPUs (AMD EPYC).", "Together these used 8.5 vCPU-hours and 77 s of an H100."]}}